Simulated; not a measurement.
{"material": "amorphous Si₈₃Ca₁₇ oxynitride with 5% N", "nominal_atomic_percent": {"Ca": 6.1, "N": 3.2, "O": 60.89, "Si": 29.8}, "how_its_cells_were_made": "The learned potential PET-MAD-S 1.6 cooled 6 melts of about 100 atoms (starting temperature 4100 to 4400 K) at 90 to 96 K/ps, with its pressure corrected to DFT's, to 45% of their starting temperature, and then to 300 K in a few ps. VASP, in r²SCAN+rVV10 without spin, then relaxed each glass's atoms and volume at 0 K. Springs kept the hot anions from pairing. So fast a quench leaves more disorder than a real glass has, and the composition may really crystallise or unmix.", "cell": "Number 2 of 6. One cell's values scatter about the glass's.", "atoms_in_the_cell": {"Ca": 6, "N": 2, "O": 61, "Si": 29}, "structure": {"method": "A learned potential's quench, last relaxed in r²SCAN+rVV10 by our DFT code.", "cubic_cell_side_angstrom": 11.288, "positions_angstrom": {"Ca": [[10.13, 3.57, 11.03], [11.07, 9.24, 3.51], [8.01, 7.12, 2.61], [1.48, 1.91, 2.18], [4.97, 4.24, 6.9], [10.1, 3.28, 7.32]], "N": [[1.92, 3.15, 4.32], [4.36, 5.81, 8.59]], "O": [[2.74, 2.87, 8.44], [6.16, 3.93, 9.08], [5.19, 10.7, 10.14], [10.48, 1.37, 6.37], [8.85, 3.62, 5.1], [8.63, 7.22, 0.27], [8.49, 6.98, 8.98], [8.6, 3.77, 2.38], [2.07, 9.14, 0.36], [3.63, 3.18, 1.81], [4.63, 2.96, 4.18], [6.96, 9.75, 5.72], [2.4, 7.49, 9.69], [1.16, 9.67, 9.22], [3.04, 0.82, 3.9], [11.18, 7.96, 10.8], [8.98, 11.09, 1.89], [0.17, 3.07, 9.22], [6.8, 11.11, 3.5], [8.77, 3.23, 9.09], [4.48, 4.5, 11.02], [4.21, 5.43, 3.25], [2.33, 0.28, 7.88], [6.88, 8.69, 10.25], [6.87, 1.49, 9.84], [8.96, 10.59, 7.4], [2.6, 9.1, 6.96], [2.19, 2.95, 11.02], [4.54, 1.82, 10.99], [0.23, 11.28, 2.73], [2.1, 9.64, 4.41], [6.66, 10.41, 0.96], [7.06, 1.63, 1.71], [7.58, 3.56, 0.03], [4.74, 1.26, 8.39], [3.63, 2.0, 6.24], [10.92, 4.05, 3.44], [3.47, 10.21, 2.22], [0.3, 10.29, 6.83], [8.69, 5.37, 6.92], [0.81, 7.7, 5.54], [10.77, 6.7, 7.63], [6.48, 4.79, 5.58], [0.39, 5.02, 5.78], [10.65, 5.54, 0.47], [6.46, 6.14, 10.5], [2.08, 6.33, 7.3], [4.66, 10.09, 4.61], [6.07, 4.04, 2.17], [9.63, 10.14, 5.18], [4.71, 8.67, 0.47], [10.7, 1.88, 1.17], [8.57, 6.12, 4.37], [3.32, 7.36, 4.87], [6.49, 8.48, 3.37], [3.04, 7.58, 2.24], [10.29, 7.77, 2.07], [9.63, 1.69, 3.55], [1.63, 5.78, 3.57], [1.87, 5.05, 9.54], [8.71, 8.02, 6.61]], "Si": [[7.38, 3.04, 9.76], [3.76, 3.15, 0.17], [10.21, 0.82, 2.27], [3.36, 10.52, 3.79], [5.87, 9.6, 11.11], [10.24, 11.13, 6.47], [1.59, 10.14, 7.76], [7.39, 0.07, 2.03], [7.62, 7.25, 10.3], [3.29, 1.53, 7.75], [2.76, 6.19, 8.8], [6.24, 9.75, 4.25], [7.32, 3.2, 1.59], [5.35, 0.98, 9.86], [0.65, 6.42, 6.57], [10.31, 7.07, 0.61], [3.22, 2.26, 4.69], [1.33, 8.51, 10.35], [0.94, 4.47, 4.29], [8.03, 5.07, 5.4], [1.65, 3.47, 9.52], [3.05, 6.53, 3.47], [4.65, 3.93, 2.89], [9.14, 6.79, 7.54], [5.33, 5.21, 9.79], [3.34, 8.86, 1.3], [8.45, 9.56, 6.24], [2.29, 8.43, 5.52], [9.51, 3.28, 3.65]]}}, "density": {"method": "The volume that VASP's r²SCAN+rVV10 gave after the learned potential's quench.", "known_error": "It was 4% from the measured density (root mean square) in 45 oxide glasses and dense films.", "g_per_cm3": 2.38}, "thermal_conductivity": {"method": "Calculated by the harmonic theory of Allen and Feldman, in r²SCAN+rVV10 without spin, by our plane-wave PAW DFT code. That relaxed the cell's atoms again at its volume, to 0.003 eV/Å, and found its force constants by perturbation theory, at 500 eV and Γ. They were interpolated to 4×4×4 wavevectors, with the long-ranged forces of the Born charges. A mode's diffusivity sums its couplings to the others by the heat flux, and we gave that sum's delta function a Gaussian's standard deviation of 1.4 meV, which is four spacings of the lower half of the modes. The modes have Bose–Einstein statistics, and the structure is frozen at every temperature. Anharmonicity, the long free paths of sound waves, any electrons' heat and a film's interfaces are left out.", "known_error": "It usually reads low, and it failed its check on films. For about 55 bulk oxide glasses at room temperature, it gave a median 0.8 of the measured value, and 0.65 to 1.1 for eight in ten. About a quarter of those were measured as diffusivities, which we multiplied by our own heat capacities. For 19 oxide and nitride films the median was 0.8 too, but that range was 0.5 to 1.6, and it predicted the changes between one laboratory's films no better than assuming none. In–Zn and In–Ga–Zn oxides read 0.45 to 0.75, and no oxide of Hf or Zr could be checked. Other temperatures are nearly unchecked, and the cold values can be much lower still, as Si₃N₄'s was at 100 K.", "at_300_k_w_per_m_k": 0.904, "along_x_y_and_z_at_300_k_w_per_m_k": [0.929, 0.9, 0.882], "by_temperature_w_per_m_k": {"100 K": 0.47, "150 K": 0.641, "200 K": 0.758, "250 K": 0.842, "300 K": 0.904, "400 K": 0.988, "500 K": 1.04, "600 K": 1.07}}, "dielectric_response": {"method": "Perturbation theory in r²SCAN+rVV10 by our DFT code, on a shifted 2×2×2 mesh, with the ions' part from the harmonic modes at Γ. One soft mode can dominate that part in a cell.", "known_error": "These weren't themselves checked against measurements. In 356 oxide cells both constants were a median 2% above those of a method in VASP, whose static constant erred by about 25% against measured oxides. That one was 1.6 to 1.8 times too high for five of nine films with much La or Zr, and only 0.4 to 0.6 of the four highest measured constants, those of Nb₂O₅, SrTa₂O₆, LaLuO₃ and a bismuth borate.", "electronic_dielectric_constant": 2.33, "static_dielectric_constant": 5.38, "mean_born_charges_e": {"Ca": 2.32, "N": -1.99, "O": -1.68, "Si": 3.19}}, "run_times": ["r²SCAN+rVV10 relaxation, perturbation theory with a field and Allen–Feldman sums in our DFT code (98 atoms): 329 s on 16 vCPUs (AMD EPYC)."]}